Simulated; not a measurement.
{"formula": "Ba8Bi3Sb2", "space_group": "Cmmm", "property": "plasma frequency and Fermi velocity", "method": {"name": "r²SCAN+rVV10", "program": "The DFT code and BoltzTraP2 26.3.1", "known_error": "In our tests on 28 metals, its plasma frequencies missed the measured ones by 13% in the median and were mostly too high, most of all in the magnets Fe and FeSn, at 1.7 and 2.6 times the measured."}, "notes": ["BoltzTraP2 interpolated the bands from 432 irreducible k-points. The sums over the Fermi surface are at 300 K, without spin–orbit coupling. The plasma frequency is Drude's, unscreened. All electrons are taken to have one mean free path λ, which isn't calculated. Correlations that make electrons heavier are left out.", "These are the figures of the magnetic order that is given, and can change much with that order."], "caution": "Some of these results are doubtful; see the notes after them.", "values": {"plasma_frequency_eV": 1.04, "rms_fermi_velocity_1e5_m_per_s": 2.97, "resistivity_times_mean_free_path_1e-16_ohm_m2": 148, "lowest_plasma_frequency_eV": 0.98, "highest_plasma_frequency_eV": 1.11, "resistivity_times_mean_free_path_along_best_axis_1e-16_ohm_m2": 133, "resistivity_times_mean_free_path_along_worst_axis_1e-16_ohm_m2": 165, "spin_polarisation_of_current_percent": 76}, "structure": {"cell": {"a": 11.921, "b": 16.852, "c": 5.933}, "sites": [["Ba", "4i", 0, 0.1304, 0], ["Ba", "4i", 0, 0.3838, 0], ["Ba", "8q", 0.2365, 0.3759, 0.5], ["Bi", "2c", 0.5, 0, 0.5], ["Bi", "4g", 0.2281, 0, 0], ["Sb", "4j", 0, 0.2387, 0.5]], "relaxed_in": "r²SCAN+rVV10", "starting_structure": "a calculated one from the Alexandria database"}, "ground_state": {"method": "r²SCAN+rVV10", "program": "dft", "energy_above_hull_meV_per_atom": 88, "magnetic_order": "ferromagnetic", "kind_of_order_is_decided_in_this_method": false}, "notes_on_the_results": {"notes": ["The plasma frequency is 1.11 eV along c, 1.04 along b and 0.98 along a, with a root mean square of 1.04.", "The resistivity times λ is 133 × 10⁻¹⁶ Ω m² along c, 150 along a and 165 along b, with a harmonic mean of 148.", "The mean plasma frequency is 0.98 eV for the majority spin and 0.36 eV for the minority spin, which add in squares. In these sums the two spins have 0.16 and 0.05 states per eV and atom, with root-mean-square velocities of 3.23 and 2.05 × 10⁵ m/s. With one relaxation time, the current's spin polarisation is 76%, in favour of the majority spin.", "In this method it has few carriers, whose number rests on a slight overlap of the bands, so these figures are only rough.", "The remaining notes are on the crystal's structure and ground state.", "The magnetic order is undecided, since the lowest states are too close to rank with confidence. DFT often gives a metal weak moments that the real one lacks, so this one's may not be real."]}, "run_times": {"this_property": ["r²SCAN+rVV10 single point with band energies, 7 runs (13 atoms, 144 k-points, spin-polarised): from 29 s (bands at 30 k-points) to 1.7 min (bands at 320 k-points) on 16 vCPUs (AMD EPYC), summing to 9.1 min.", "BoltzTraP2, band interpolation and Boltzmann transport, 4 runs (13 atoms, 6 bands): from 2 s (30 irreducible k-points) to 3 s (432 irreducible k-points) on 4 vCPUs (AMD EPYC), summing to 10 s.", "Together these used 2.4 vCPU-hours."]}}